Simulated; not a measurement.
{"formula": "Au8In3Sn", "space_group": "Cm", "property": "Mössbauer parameters", "of": {"nucleus": "197Au"}, "method": {"name": "r²SCAN", "program": "dft", "known_error": "Those of linear gold(I) were 11 to 38% too small, and those of square-planar gold(III) up to 1.9 mm/s off, most of all where the measured one is near zero."}, "notes": ["Spin–orbit coupling is left out, which can move the gradients at and beside Au, In and Sn. In our tests it moved some heavy elements' by next to nothing, and Bi's in Bi₂Se₃ by over half.", "Where the asymmetry is near 1, the signs and Vzz's axis say little.", "The line was fitted to shifts from −1.47 to +2.45 mm/s, so one outside that range may be further off."], "caution": "Some of these results are doubtful; see the notes after them.", "structure": {"cell": {"a": 10.829, "b": 8.833, "c": 6.886, "beta": 128.11}, "sites": [["Au", "2a", 0, 0, 0], ["Au", "2a", 0.1921, 0, 0.8452], ["Au", "2a", 0.4688, 0, 0.8737], ["Au", "2a", 0.6891, 0, 0.4064], ["Au", "4b", 0.2001, 0.2629, 0.1302], ["Au", "4b", 0.4697, 0.2582, 0.6175], ["In", "2a", 0.9293, 0, 0.3098], ["In", "4b", 0.2775, 0.2722, 0.7612], ["Sn", "2a", 0.4182, 0, 0.3563]], "relaxed_in": "r²SCAN", "starting_structure": "a calculated one from the Alexandria database"}, "values": {"sites": {"Au1": {"isomer_shift_mm_per_s": null, "quadrupole_splitting_mm_per_s": -1.6, "Vzz_1e21_V_per_m2": -13.2, "asymmetry": 0.96, "Vzz_axis": "towards a neighbouring Au"}, "Au2": {"isomer_shift_mm_per_s": null, "quadrupole_splitting_mm_per_s": 0.55, "Vzz_1e21_V_per_m2": 5.18, "asymmetry": 0.14, "Vzz_axis": "along its bonds to In and Sn"}, "Au3": {"isomer_shift_mm_per_s": null, "quadrupole_splitting_mm_per_s": 0.63, "Vzz_1e21_V_per_m2": 5.14, "asymmetry": 0.98}, "Au4": {"isomer_shift_mm_per_s": null, "quadrupole_splitting_mm_per_s": 0.94, "Vzz_1e21_V_per_m2": 8.38, "asymmetry": 0.62, "Vzz_axis": "at 34° to its shortest bond (to Sn)"}, "Au5": {"isomer_shift_mm_per_s": null, "quadrupole_splitting_mm_per_s": 2.58, "Vzz_1e21_V_per_m2": 22.0, "asymmetry": 0.81, "Vzz_axis": "at 90° to its shortest bond (to Au)"}, "Au6": {"isomer_shift_mm_per_s": null, "quadrupole_splitting_mm_per_s": 1.98, "Vzz_1e21_V_per_m2": 16.8, "asymmetry": 0.84, "Vzz_axis": "at 48° to its shortest bond (to Sn)"}}}, "ground_state": {"method": "r²SCAN", "program": "dft", "energy_above_hull_meV_per_atom": 42, "magnetic_order": "none"}, "notes_on_the_results": {"notes": ["The parameters are for atoms at rest. Velocities are for the γ ray of 77.3 keV. The splitting has the sign of eQVzz, for the ground level's tabulated quadrupole moment Q of +547 mb (Stone, IAEA, INDC(NDS)-0833, 2021). A site's number counts its element's sites in the structure's order.", "At Au1 the isomer shift comes out as +2.61 mm/s.", "At Au2 the isomer shift comes out as +1.56 mm/s.", "At Au3 the isomer shift comes out as +0.49 mm/s.", "At Au3 the asymmetry is so near 1 that the quadrupole splitting and Vzz have no sign.", "At Au4 the isomer shift comes out as +2.23 mm/s.", "At Au4, a coarser mesh of k-points changes the quadrupole splitting by 0.06 mm/s.", "At Au5 the isomer shift comes out as +1.14 mm/s.", "At Au6 the isomer shift comes out as +1.91 mm/s.", "By Löwdin's projections in the DFT code, Au1's d orbitals hold 9.70 electrons, and dxy + dx²−y² − (dxz + dyz)/2 − dz² is +0.04, with z along the axis of Vzz; Au5's d orbitals hold 9.72 electrons, and dxy + dx²−y² − (dxz + dyz)/2 − dz² is −0.03, with z along the axis of Vzz; Au6's d orbitals hold 9.67 electrons, and dxy + dx²−y² − (dxz + dyz)/2 − dz² is 0.00, with z along the axis of Vzz. These counts move charge from anions to cations, so they compare only between sites with like neighbours, and to about 0.03 electron. A positive imbalance makes Vzz more positive, but uneven p orbitals, which aren't counted, often outweigh it.", "The isomer shift is against a source in Pt, from the density at the nucleus by a straight line that is fitted to the measured shifts of 12 sites. It misses those by nearly a fifth of their range, so the shift isn't given as a value."]}, "run_times": {"this_property": ["r²SCAN single point with electric field gradients (12 atoms, 792 k-points): 90 s on 16 vCPUs (Intel Xeon).", "r²SCAN single point with electric field gradients on a coarser k-mesh as a check (12 atoms, 7×7×7 k-mesh): 90 s on 4 vCPUs (Intel Xeon).", "r²SCAN single point (12 atoms, 7×7×7 k-mesh): 21 s on 16 vCPUs (AMD EPYC).", "Together these used 36 vCPU-minutes."]}}